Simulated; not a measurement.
{"formula": "Cd4TeSe3", "space_group": "Pmm2", "property": "point defect", "of": {"defect": "interstitial Se"}, "method": {"name": "HSE06 supercell at one k-point, with the atoms held where r²SCAN+rVV10 left them after a search in PBEsol, and corrected for its size", "program": "VASP 6.6.1, with our DFT code for the band gap and the permittivities, and pydefect 0.10.1 for the correction", "known_error": "This sort of defect wasn't checked systematically, but donors' levels deeper than 0.1 eV were 0.3 eV from measured ones on average, and anion vacancies' 0.5 eV."}, "notes": ["Charges from +2 to −2 were calculated, in a supercell of 48 atoms whose images lie 10.7 Å apart. There, at one mean-value k-point, away from Γ, VASP relaxed 16 defect structures with PBEsol, and then, with r²SCAN+rVV10, the best at each charge that the defect held. A relaxation stops, often at its first step in the second functional, once it is predicted to gain under 4 meV more in the first or 8 meV in the second, and that gain is counted. One that runs out of steps may have up to 50 meV left. The size correction (after Kumagai and Oba) uses a static permittivity of 10.1 to 10.2 by axis.", "Only its likeliest places were calculated, so a lower one may have been missed. Only the nearest neighbours are listed, so longer bonds may be left out.", "The remaining notes are on the crystal's structure and ground state.", "Without spin–orbit coupling, a narrow gap in r²SCAN+rVV10 of a compound of Sb, Te, Hg or Tl can be too wide as well as too narrow.", "With spin–orbit coupling a gap in r²SCAN+rVV10 is usually too narrow, so it needn't be nearer the real one than the gap without."], "values": {"host_band_gap_eV": 1.28, "stable_charges": [2, 0], "further_charges_may_be_stable": true, "transition_levels": [{"charges": "+2/0", "above_valence_band_eV": 0.37, "below_conduction_band_eV": 0.92}]}, "structure": {"cell": {"a": 4.391, "b": 8.786, "c": 6.187}, "sites": [["Cd", "1a", 0, 0, 0], ["Cd", "1b", 0, 0.5, 0.038], ["Cd", "2h", 0.5, 0.2616, 0.5377], ["Te", "1c", 0.5, 0, 0.2792], ["Se", "1d", 0.5, 0.5, 0.278], ["Se", "2g", 0, 0.2585, 0.7789]], "relaxed_in": "r²SCAN+rVV10", "starting_structure": "a calculated one from the Materials Project"}, "ground_state": {"method": "r²SCAN+rVV10", "program": "our DFT code", "energy_above_hull_meV_per_atom": 8, "magnetic_order": "none"}, "notes_on_the_results": {"notes": ["VASP then ran HSE06 on three of the defect's structures and on the perfect cell, with the atoms held. Those are the states that were stable in r²SCAN or might become so, and the hybrid hasn't tested any other charge. The valence-band top is the perfect cell's highest level, moved by r²SCAN's step from its k-point to the true top, and the gap of 1.3 eV is HSE06's by our DFT code. These values leave out spin–orbit coupling, which narrows the ground state's gap by 0.12 eV.", "As the Fermi level rises through the gap, the defect's charge goes from +2 to 0. (+2/0) lies 0.37 eV above the valence-band top and 0.92 eV below the conduction-band bottom. It takes more than one electron at once, but there the charge +1 lies 0.06 eV higher, so near that a negative U isn't shown. No negative state was found to be stable in the gap.", "Counting from the valence-band top, the study from r²SCAN+rVV10's energies, in the same gap, has (+2/0) at 0.31 eV.", "At a charge of 0, it has 1 Se at 2.39 Å and 2 Cd at 2.60 to 2.66 Å, and one Se atom has moved 1.3 Å away from it. At a charge of +2, it has 2 Te at 2.60 Å and 1 Cd at 2.72 Å, and one Cd atom has moved 1.4 Å away from it."]}, "run_times": {"this_property": ["Our DFT code, r²SCAN single point, 2 runs (8 atoms): 9 s (54 k-points) and 18 s (144 k-points) on 4 vCPUs (Intel Xeon 6975P-C).", "Our DFT code, r²SCAN single point with band energies, 3 runs (8 atoms): from 12 s (96 k-points, bands at 4 k-points) to 24 s (108 k-points, bands at 4 k-points) on 4 vCPUs, summing to 55 s.", "Our DFT code, HSE06 single point (8 atoms, 90 k-points): 1.7 min on 16 vCPUs (AMD EPYC).", "Our DFT code, r²SCAN DFPT Γ-point phonons, permittivity and Born charges with their ground state (8 atoms, 96 k-points, 350-point k-mesh for the density and further k-points of its own for the field's response): 2.7 min on 16 vCPUs (Intel Xeon).", "pydefect, finite-size charge corrections, 17 runs: 2 to 3 s each on 4 vCPUs, summing to 42 s.", "Its runs, timed or not, include those on the perfect crystal, and the semilocal search for the defect's structures."]}}